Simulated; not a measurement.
{"formula": "C13H23BN2", "space_group": "P2_1", "property": "relaxed structure and formation energy", "method": {"name": "r²SCAN+rVV10", "program": "dft", "known_error": "On molecular and organic crystals with hydrogen in our tests, none with a Hubbard U, it put 14 formation energies 0.1 eV per atom below their measured enthalpies, and made volumes 5% too small, on average. Its competing phases and elements may have used any of our builds. Put on one zero, their energies agreed within 0.13 meV per atom in nine of ten, but about one magnetic run in fifty ended in another state."}, "notes": ["The hull is built from a list of measured and predicted phases of these elements, in the same method. Most of those were relaxed by a learned potential and then loosely by DFT, which in a few left the potential's cell as it was.", "The formation energy leaves out zero-point energy, which matters with so much hydrogen.", "The cohesive energy is relative to free atoms, and not to free molecules.", "An organic compound can lie far above the hull and still keep, since its bonds change only over high barriers.", "The groups are judged by their atoms' distances, and leave out bonds to metals.", "A label such as C1 counts that element's sites, in the structure's order.", "The formation energy is relative to graphite, H₂ molecules, α-rhombohedral B and N₂ molecules.", "Our list of phases has no other structure of this formula, so none was compared.", "In a crystal of molecules, the gap in r²SCAN+rVV10 was typically 35 to 45% narrower than by G₀W₀ in our tests."], "values": {"formation_energy_eV_per_atom": -0.105, "energy_above_hull_meV_per_atom": 170, "cohesive_energy_eV_per_atom": 4.46, "band_gap_eV": 4.25, "gap_is_direct": false, "least_direct_gap_eV": 4.26, "density_g_per_cm3": 1.25, "volume_Å3_per_atom": 7.41, "magnetic_order": "none", "covalent_groups_of_non_metals_per_formula_unit": {"C13H23BN2": 1}, "dimensions_of_bonding": 0, "is_polar": true, "nearest_neighbours_Å": {"C–H": 1.08, "H–B": 1.24, "C–N": 1.36}, "neighbours": {"C1 and C3": "1 H at 1.08 Å, 1 C at 1.35 Å and 1 N at 1.38 Å (C–C–N 107°)", "C2": "2 N at 1.36 Å (104° apart) and 1 B at 1.62 Å", "C4 and C8": "3 H at 1.08 to 1.09 Å and 1 N at 1.45 Å", "C5 and C10": "1 H at 1.10 Å, 2 C at 1.54 to 1.56 Å and 1 B at 1.64 to 1.65 Å", "C6, C7, C9, C11, C12 and C13": "2 H at 1.09 to 1.10 Å (105 to 107° apart) and 2 C at 1.53 to 1.56 Å (C–C–C 113 to 114°)", "H1, H2, H3, H5, H6, H7, H8, H9, H10, H11, H12, H13, H14, H15, H16, H17, H18, H19, H20, H21, H22 and H23": "1 C at 1.08 to 1.10 Å", "H4": "1 B at 1.24 Å", "B": "1 H at 1.24 Å and 3 C (1 at 1.62, 1 at 1.64 and 1 at 1.65 Å)", "N1 and N2": "3 C at 1.36 to 1.45 Å"}, "lowest_mixture_of_other_formulas": [{"formula": "CH4", "space_group": "I-43m", "share_of_atoms": 0.641, "formation_energy_eV_per_atom": -0.258, "structure_is_from": "the Materials Project"}, {"formula": "C", "share_of_atoms": 0.205}, {"formula": "NH3", "space_group": "P2_13", "share_of_atoms": 0.103, "formation_energy_eV_per_atom": -0.365, "structure_is_from": "the Materials Project"}, {"formula": "BN", "space_group": "P6_3/mmc", "share_of_atoms": 0.051, "formation_energy_eV_per_atom": -1.409, "structure_is_from": "the Materials Project"}], "energy_above_that_mixture_meV_per_atom": 170}, "structure": {"cell": {"a": 9.077, "b": 6.896, "c": 9.414, "beta": 101.15}, "sites": [["C", "2a", 0.0039, 0, 0.4308], ["C", "2a", 0.0826, 0.4557, 0.3619], ["C", "2a", 0.1242, 0.9985, 0.5409], ["C", "2a", 0.165, 0.951, 0.808], ["C", "2a", 0.1591, 0.5649, 0.1072], ["C", "2a", 0.2118, 0.468, 0.9788], ["C", "2a", 0.2509, 0.7516, 0.1551], ["C", "2a", 0.2716, 0.4672, 0.5944], ["C", "2a", 0.3513, 0.7374, 0.3051], ["C", "2a", 0.3576, 0.3637, 0.2831], ["C", "2a", 0.374, 0.3961, 0.016], ["C", "2a", 0.4045, 0.2681, 0.1507], ["C", "2a", 0.4481, 0.5539, 0.326], ["H", "2a", -0.0035, 0.0189, 0.316], ["H", "2a", 0.0422, 0.6081, 0.0674], ["H", "2a", 0.1056, 0.8665, 0.8764], ["H", "2a", 0.1146, 0.2515, 0.1871], ["H", "2a", 0.136, 0.3461, 0.9425], ["H", "2a", 0.1757, 0.8761, 0.1546], ["H", "2a", 0.2013, 0.5691, 0.8873], ["H", "2a", 0.2423, 0.0143, 0.5416], ["H", "2a", 0.1941, 0.0919, 0.8582], ["H", "2a", 0.2677, 0.8763, 0.7961], ["H", "2a", 0.2659, 0.4083, 0.7005], ["H", "2a", 0.2792, 0.7391, 0.3859], ["H", "2a", 0.321, 0.6122, 0.608], ["H", "2a", 0.3219, 0.7877, 0.0765], ["H", "2a", 0.3415, 0.3748, 0.5421], ["H", "2a", 0.3432, 0.1313, 0.1278], ["H", "2a", 0.3872, 0.258, 0.3715], ["H", "2a", 0.4037, 0.3177, 0.924], ["H", "2a", 0.4217, 0.8675, 0.3256], ["H", "2a", 0.4495, 0.5217, 0.0322], ["H", "2a", 0.4634, 0.0688, 0.7382], ["H", "2a", 0.4756, 0.7295, 0.8256], ["H", "2a", 0.5068, 0.5473, 0.4393], ["B", "2a", 0.1768, 0.4029, 0.2381], ["N", "2a", 0.0695, 0.9719, 0.6663], ["N", "2a", 0.121, 0.4742, 0.508]], "relaxed_in": "r²SCAN+rVV10", "before_relaxation": {"source": "a measured one from the Crystallography Open Database", "space_group": "P2_1", "cell": {"a": 9.245, "b": 7.08, "c": 9.535, "beta": 100.81}, "sites": [["C", "2a", 0.0012, 0, 0.4298], ["C", "2a", 0.0852, 0.4552, 0.3657], ["C", "2a", 0.1175, 0.9969, 0.5372], ["C", "2a", 0.1579, 0.9489, 0.8023], ["C", "2a", 0.1612, 0.5596, 0.1128], ["C", "2a", 0.2128, 0.4634, 0.9857], ["C", "2a", 0.2511, 0.7429, 0.1578], ["C", "2a", 0.2711, 0.4662, 0.5958], ["C", "2a", 0.3507, 0.7308, 0.3052], ["C", "2a", 0.3571, 0.3667, 0.2865], ["C", "2a", 0.3722, 0.3929, 0.0209], ["C", "2a", 0.4033, 0.2708, 0.1558], ["C", "2a", 0.4461, 0.552, 0.3253], ["H", "2a", 0.0032, 0.0163, 0.3312], ["H", "2a", 0.0548, 0.5934, 0.0839], ["H", "2a", 0.0965, 0.9317, 0.8747], ["H", "2a", 0.1358, 0.2828, 0.1974], ["H", "2a", 0.1472, 0.355, 0.9536], ["H", "2a", 0.1816, 0.8494, 0.1576], ["H", "2a", 0.2033, 0.5542, 0.9056], ["H", "2a", 0.218, 0.0102, 0.5295], ["H", "2a", 0.2187, 0.0622, 0.8246], ["H", "2a", 0.2216, 0.8385, 0.8016], ["H", "2a", 0.2771, 0.3608, 0.6633], ["H", "2a", 0.2886, 0.7336, 0.3793], ["H", "2a", 0.2928, 0.5847, 0.6487], ["H", "2a", 0.3126, 0.7709, 0.0859], ["H", "2a", 0.3427, 0.4471, 0.5333], ["H", "2a", 0.3498, 0.1497, 0.1366], ["H", "2a", 0.377, 0.2784, 0.3697], ["H", "2a", 0.3934, 0.3183, 0.9393], ["H", "2a", 0.4157, 0.843, 0.3193], ["H", "2a", 0.4394, 0.503, 0.0338], ["H", "2a", 0.4779, 0.062, 0.735], ["H", "2a", 0.4901, 0.7421, 0.8211], ["H", "2a", 0.4974, 0.5448, 0.426], ["B", "2a", 0.179, 0.4029, 0.2422], ["N", "2a", 0.0635, 0.9705, 0.6618], ["N", "2a", 0.1227, 0.4749, 0.5095]]}}, "measured": ["Measured at 150 K: a = 9.245 Å, b = 7.080 Å, c = 9.535 Å and β = 100.81° (Farrell et al., Chemical science, 2015; COD 1553087). The relaxed volume is 5.7% smaller. In the measured cell, the relaxed fractional coordinates put every atom but H within 0.08 Å of its measured place, and every H within 0.54 Å. A measured place of H is often rough, above all where it was found with X-rays, which hardly see H and put it too near the atom that it is bonded to."], "notes_on_the_results": {"notes": ["DFT reaches this structure both by itself and after a learned potential has taken the relaxation's first steps. No distortion of lower symmetry was looked for, except any that an order of spins or orbitals brings, so the crystal may be unstable against one.", "Its volume ends 6% smaller than in the measured structure from which it began. The calculation leaves out thermal and zero-point expansion.", "The strongest bonds, judged by their lengths, form separate C₁₃H₂₃BN₂ groups, and the shortest contact between those is H–H at 2.04 Å. Between atoms other than H it is C–N at 3.29 Å.", "No moments survive from a start with parallel spins.", "The band gap is indirect, from the zone-boundary point k = (0.5, 0, 0) to the zone-boundary point k = (0.5, 0, −0.5). The least direct gap lies at the zone-boundary point k = (0.5, 0, −0.5). Here k is in the reciprocal axes of the conventional cell."]}, "run_times": {"relaxation_and_ground_state": ["The learned potential PET-MAD, first guess at the structure, which DFT may not use (78 atoms): 54 s on 4 vCPUs (AMD EPYC).", "r²SCAN+rVV10 single point, 2 runs (78 atoms, 18 k-points, spin-polarised): 20 to 26 s each on 16 vCPUs (AMD EPYC).", "r²SCAN+rVV10 relaxation, 5 runs (78 atoms): from 15 s (18 k-points, 2 steps) to 39 s (18 k-points, 10 steps) on 16 vCPUs (AMD EPYC), summing to 2.0 min.", "r²SCAN+rVV10 single point with band energies, 2 runs (78 atoms, 18 k-points): 38 s (bands at 33 k-points) and 41 s (bands at 68 k-points) on 16 vCPUs (AMD EPYC).", "Together these used 69 vCPU-minutes."]}}